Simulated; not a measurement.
{"formula": "LiTaS3", "space_group": "C2/m", "property": "band gap", "method": {"name": "HSE06, without phonons or spin–orbit coupling, but for the values that name the coupling", "program": "dft", "known_error": "In our tests on 150 semiconductors to which it gave 1 to 4 eV, HSE06 missed the measured gap by 0.3 eV on average, and was up to about 1 eV too narrow in ionic ones."}, "notes": ["The change that spin–orbit coupling makes to the gap is from HSE06 made self-consistent with it.", "In our tests on 16 gaps under 4 eV, HSE06 with the coupling was 0.2 eV narrower than measured on average, and it can be 1 eV narrower in an ionic crystal.", "Coordinates of k are in the reciprocal axes of the conventional cell."], "caution": "The crystal's structure or ground state is in some doubt; see the notes after the results.", "structure": {"cell": {"a": 6.156, "b": 10.846, "c": 6.317, "beta": 108.08}, "sites": [["Li", "4g", 0, 0.1575, 0], ["Ta", "4h", 0, 0.335, 0.5], ["S", "4i", 0.2826, 0, 0.2663], ["S", "8j", 0.2468, 0.3183, 0.2644]], "relaxed_in": "r²SCAN", "starting_structure": "a calculated one from the Alexandria database"}, "values": {"band_gap_eV": 1.78, "gap_type": "indirect, but nearly direct", "valence_top_at": "Γ", "conduction_bottom_at": "zone-boundary point k = (0, 1, 0)", "least_direct_gap_eV": 1.8, "least_direct_gap_at": "zone-boundary point k = (0, 1, 0)", "band_gap_with_spin_orbit_eV": 1.72, "gap_type_with_spin_orbit": "indirect", "least_direct_gap_with_spin_orbit_eV": 1.79}, "ground_state": {"method": "r²SCAN", "program": "dft", "energy_above_hull_meV_per_atom": 24, "band_gap_eV": 1.31, "band_gap_with_spin_orbit_eV": 1.26, "magnetic_order": "none"}, "notes_on_the_results": {"notes": ["The remaining notes are on the crystal's structure and ground state.", "Another structure of this formula, one from our own calculations in space group C2/m too but with its atoms arranged differently, lies 24 meV per atom below the crystal."]}, "run_times": {"this_property": ["HSE06 single point with band energies, 2 runs (10 atoms): 8 s (3×3×3 k-mesh, bands at 1 k-point) and 19 s (80 k-points, bands at 8 k-points) on 16 vCPUs.", "HSE06+SOC single point with band energies (10 atoms, 3×3×3 k-mesh, bands at 1 k-point): 20 s on 16 vCPUs (AMD EPYC).", "Together these used 13 vCPU-minutes."]}}